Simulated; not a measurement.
{"formula": "VCr2C", "space_group": "Cmcm", "property": "orbital make-up of the electronic states", "method": {"name": "r²SCAN, with Löwdin's projections of the states", "program": "our DFT code", "known_error": "In our tests on 61 crystals, our DFT code and VASP agreed within 0.05 eV on a centre and 1 point on a share nine times in ten, but another choice of orbitals often changes a share by 10 to 60% of itself, and typically moves a centre by 0.1 eV, or by 0.3 for an early metal's d and 0.7 for a metal's p."}, "notes": ["Our DFT code projects the states on free atoms' orbitals, made orthogonal by Löwdin's method, and our own script averages over energy, so counts and shares are approximate.", "A shell's centre is the mean energy of the middle 80% of its filled states, over all its element's atoms, and its marks are the means around their 10% and 90% points. Its count includes its share of the bonds, so a formally empty shell has one too.", "Energies are from the Fermi level, and states are counted down to −17 eV. A shell may have gaps between its marks, so its centre is a mean and needn't be a level. Weight in a distant band can pull a mark far out, and the centre too.", "Densities of states are of both spins, and are converged to about 5%, except beside narrow peaks and in dips. Those at the Fermi level are averaged over about 0.1 eV, so beside a steep edge they take in its tail.", "The rest of the states lies in shells that aren't named, such as most elements' outer s, or in no orbital, as between the atoms. Most metals' empty p shells aren't projected on, so their neighbours' counts and shares take in part of that weight.", "The remaining notes are on the crystal's structure and ground state.", "r²SCAN puts the magnetic metals Cr, Fe and Co too low in energy beside many of their compounds, so one that has been made can seem unstable, most of all where that element is among its competing phases."], "values": {"filled_shells": {"V 3d": {"electrons_per_atom": 3.9, "centre_eV": -2.35, "lower_mark_eV": -5.2, "upper_mark_eV": -0.5}, "Cr 3d": {"electrons_per_atom": 5.1, "centre_eV": -2.68, "lower_mark_eV": -6.0, "upper_mark_eV": -0.7}, "C 2p": {"electrons_per_atom": 3.4, "centre_eV": -5.3, "lower_mark_eV": -6.8, "upper_mark_eV": -2.7}}, "states_at_the_fermi_level_per_eV_per_atom": 0.72, "mean_states_per_eV_per_atom_in_ranges_from_the_fermi_level": {"−1.5 to 0 eV": 0.58, "−0.3 to 0 eV": 0.68, "0 to 0.3 eV": 0.8, "0 to 1.5 eV": 1.02}, "shares_at_the_fermi_level_percent": {"Cr 3d": 67, "V 3d": 28, "C 2p": 2, "the rest": 2}, "states_at_the_fermi_level_per_eV_per_atom_of_its_element": {"V 3d": 0.82, "Cr 3d": 0.96, "C 2p": 0.06}}, "structure": {"cell": {"a": 2.883, "b": 8.332, "c": 6.569}, "sites": [["V", "4c", 0, 0.0552, 0.25], ["Cr", "8f", 0, 0.3499, 0.0568], ["C", "4c", 0, 0.7604, 0.25]], "relaxed_in": "r²SCAN", "starting_structure": "a calculated one from the Alexandria database"}, "ground_state": {"method": "r²SCAN", "program": "our DFT code", "energy_above_hull_meV_per_atom": 199, "magnetic_order": "none"}, "notes_on_the_results": {"notes": ["Within 1.5 eV of the Fermi level the density of states, per eV and atom and averaged over about 0.1 eV, is highest (1.86) at the upper end of that range. Within 1.5 eV of the Fermi level it is lowest (0.37) at −0.70 eV."]}, "run_times": {"this_property": ["Our DFT code, r²SCAN single point with density of states (8 atoms, 1,014 k-points, 5,760-point k-mesh for the density of states): 26 s on 16 vCPUs (AMD EPYC)."]}}